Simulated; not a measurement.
{"formula": "ThOTe", "space_group": "P4/nmm", "property": "the gap and the moments in a hybrid functional", "method": {"name": "a hybrid functional, starting from the crystal as relaxed in r²SCAN", "program": "dft", "settings": {"hybrid": "PBE0"}, "run_in": "PBE0", "as_run": ["The DFT code calculated the crystal as relaxed in r²SCAN, with no atom moved, in PBE0, which has 25% exact exchange at every range, with the rest of exchange and correlation from PBE."], "in_general": "Bands and any moments are made self-consistent in the hybrid from the ground state's magnetic order, with atoms held and without spin–orbit coupling. The less a crystal screens, the more exact exchange it needs. In our tests against 125 nonmagnetic solids' measured gaps, HSE06 was mostly nearer where PBE0 gave under 5 eV, which averaged 0.5 too wide. PBE0 was nearer above. Beyond 6.5 eV both fell short. The DFT code gives the levels and the moments, and our own scripts find the band edges among them.", "caveats": ["Spin–orbit coupling, which is left out, may narrow this gap. In our tests on 257 tellurides, pooled over methods from PBE and r²SCAN to hybrids and G₀W₀, it took 0.2 eV off the gap in the median, and up to 0.6."]}, "notes": ["The DFT code calculated the crystal as relaxed in r²SCAN, with no atom moved, in PBE0, which has 25% exact exchange at every range, with the rest of exchange and correlation from PBE."], "structure": {"origin_choice": 2, "cell": {"a": 4.041, "c": 8.969}, "sites": [["Th", "2c", 0.25, 0.25, 0.1466], ["O", "2a", 0.75, 0.25, 0], ["Te", "2c", 0.25, 0.25, 0.6724]], "relaxed_in": "r²SCAN", "starting_structure": "a measured one from the Crystallography Open Database"}, "values": {"band_gap_by_PBE0_in_eV": 2.07}, "notes_on_the_results": {"notes": ["Band gap (PBE0): 2.07 eV, direct, at Γ. Spin–orbit coupling, which is left out, may narrow this gap. In our tests on 257 tellurides, pooled over methods from PBE and r²SCAN to hybrids and G₀W₀, it took 0.2 eV off the gap in the median, and up to 0.6. r²SCAN's own gap is 1.10 eV, and direct."]}, "run_times": {"this_calculation": ["PBE0 single point with band energies (6 atoms, 147 k-points, bands at 1 k-point): 73 s on 16 vCPUs (AMD EPYC)."]}}